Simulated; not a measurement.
{"formula": "C6H4O2N2", "space_group": "P-1", "property": "relaxed structure and formation energy", "method": {"name": "r²SCAN+rVV10", "program": "dft", "known_error": "On molecular and organic crystals with hydrogen in our tests, none with a Hubbard U, it put 14 formation energies 0.1 eV per atom below their measured enthalpies, and made volumes 5% too small, on average. Its competing phases and elements may have used any of our builds. Put on one zero, their energies agreed within 0.13 meV per atom in nine of ten, but about one magnetic run in fifty ended in another state."}, "notes": ["A learned potential took the relaxation's first steps, and DFT finished it. No distortion of lower symmetry was looked for, except any that an order of spins or orbitals brings, so the crystal may be unstable against one.", "The hull is built from a list of measured and predicted phases of these elements, in the same method. Most of those were relaxed by a learned potential and then loosely by DFT, which in a few left the potential's cell as it was.", "The formation energy leaves out zero-point energy, which matters with so much hydrogen.", "The cohesive energy is relative to free atoms, and not to free molecules.", "An organic compound can lie far above the hull and still keep, since its bonds change only over high barriers.", "A label such as C1 counts that element's sites, in the structure's order.", "The formation energy is relative to graphite, H₂ molecules, O₂ molecules and N₂ molecules.", "In a crystal of molecules, the gap in r²SCAN+rVV10 was typically 35 to 45% narrower than by G₀W₀ in our tests."], "structure": {"cell": {"a": 6.554, "b": 7.179, "c": 7.492, "alpha": 115.45, "beta": 97.68, "gamma": 110.8}, "sites": [["C", "2i", 0.0403, 0.4051, 0.168], ["C", "2i", 0.1113, 0.965, 0.2312], ["C", "2i", 0.1231, 0.1587, 0.8703], ["C", "2i", 0.2012, 0.7224, 0.9377], ["C", "2i", 0.2031, 0.3496, 0.0775], ["C", "2i", 0.2725, 0.9069, 0.1367], ["H", "2i", 0.1783, 0.1122, 0.3899], ["H", "2i", 0.2435, 0.1146, 0.797], ["H", "2i", 0.3188, 0.6717, 0.8638], ["H", "2i", 0.4561, 1.013, 0.2273], ["O", "2i", 0.1166, 0.7166, 0.5037], ["O", "2i", 0.4034, 0.649, 0.3863], ["N", "2i", 0.1616, 0.5926, 0.36], ["N", "2i", 0.4189, 0.4951, 0.2088]], "relaxed_in": "r²SCAN+rVV10", "before_relaxation": {"source": "a measured one from the Crystallography Open Database", "space_group": "P-1", "cell": {"a": 6.675, "b": 7.326, "c": 7.613, "alpha": 116.73, "beta": 96.06, "gamma": 111.75}, "sites": [["C", "2i", 0.0454, 0.4081, 0.1704], ["C", "2i", 0.1102, 0.9615, 0.2284], ["C", "2i", 0.1188, 0.1555, 0.8692], ["C", "2i", 0.1943, 0.7151, 0.9325], ["C", "2i", 0.2013, 0.3482, 0.0781], ["C", "2i", 0.2669, 0.8991, 0.1312], ["H", "2i", 0.166, 0.089, 0.367], ["H", "2i", 0.226, 0.117, 0.807], ["H", "2i", 0.297, 0.672, 0.869], ["H", "2i", 0.425, 0.985, 0.206], ["O", "2i", 0.1265, 0.7223, 0.5082], ["O", "2i", 0.4032, 0.6465, 0.3854], ["N", "2i", 0.1676, 0.5944, 0.3615], ["N", "2i", 0.4157, 0.4884, 0.2045]]}}, "values": {"formation_energy_eV_per_atom": 0.074, "energy_above_hull_meV_per_atom": 565, "cohesive_energy_eV_per_atom": 4.99, "band_gap_eV": 2.01, "gap_is_direct": false, "least_direct_gap_eV": 2.06, "density_g_per_cm3": 1.62, "volume_Å3_per_atom": 10.0, "magnetic_order": "none", "dimensions_of_bonding": 0, "is_polar": false, "nearest_neighbours_Å": {"C–H": 1.08, "O–N": 1.22, "C–N": 1.32}, "neighbours": {"C1 and C5": "1 N at 1.32 to 1.34 Å and 2 C at 1.41 to 1.42 Å", "C2, C3, C4 and C6": "1 H at 1.08 Å and 2 C at 1.37 to 1.43 Å (C–C–C 116 to 123°)", "H1, H2, H3 and H4": "1 C at 1.08 Å", "O1": "1 N at 1.22 Å", "O2": "2 N at 1.36 and 1.45 Å (110° apart)", "N1": "2 O at 1.22 and 1.45 Å and 1 C at 1.34 Å", "N2": "1 C at 1.32 Å and 1 O at 1.36 Å (C–N–O 106°)"}, "lowest_mixture_of_other_formulas": [{"formula": "C", "share_of_atoms": 0.375}, {"formula": "NH4HCO3", "space_group": "Pccn", "share_of_atoms": 0.357, "formation_energy_eV_per_atom": -0.965, "structure_is_from": "the Materials Project"}, {"formula": "NH4CH2O2N", "space_group": "Ibam", "share_of_atoms": 0.196, "formation_energy_eV_per_atom": -0.731, "structure_is_from": "the Materials Project"}, {"formula": "N2", "space_group": "P4_2/mnm", "share_of_atoms": 0.071, "formation_energy_eV_per_atom": -0.047, "structure_is_from": "the Materials Project"}], "energy_above_that_mixture_meV_per_atom": 565}, "measured": ["Measured at 100 K: a = 6.675 Å, b = 7.326 Å, c = 7.613 Å, α = 116.73°, β = 96.06° and γ = 111.75° (Ng, Acta Crystallographica E, 2009; COD 2222158). The relaxed volume is 4.0% smaller. In the measured cell, the relaxed fractional coordinates put every atom but H within 0.06 Å of its measured place, and every H within 0.21 Å. A measured place of H is often rough, above all where it was found with X-rays, which hardly see H and put it too near the atom that it is bonded to.", "Measured: volume 10.42 Å³/atom (100 K, diffraction)."], "notes_on_the_results": {"notes": ["The strongest bonds, judged by their lengths, form separate C₆H₄O₂N₂ groups, and the shortest contact between those is H–N at 2.42 Å. Between atoms other than H it is O–O at 2.91 Å.", "Another structure of this formula, a measured one (COD 2101803) in space group Fdd2, made of separate C₆H₄O₂N₂ molecules whose atoms are bonded differently, lies 161 meV per atom below the crystal. That structure has a formation energy of −0.088 eV per atom and 10.6 Å³ per atom, and is listed with 56 atoms in its primitive cell. On its own mesh of k-points, that structure's gap is 4.1 eV in r²SCAN+rVV10.", "The relaxed crystal is itself among the listed phases, and the Materials Project or the COD lists a sample in its space group.", "No moments survive from a start with parallel spins.", "The band gap is indirect, from a point near k = (0.31, 0.2, −0.38) to the zone-boundary point k = (0.5, 0, 0). The least direct gap lies at the zone-boundary point k = (0.5, 0, 0). Here k is in the reciprocal axes of the conventional cell."]}, "run_times": {"relaxation_and_ground_state": ["The learned potential PET-MAD, first guess at the structure, which DFT may not use (28 atoms): 12 s on 4 vCPUs (Intel Xeon).", "r²SCAN+rVV10 single point (28 atoms, 36 k-points, spin-polarised): 10 s on 16 vCPUs (AMD EPYC).", "r²SCAN+rVV10 relaxation, 3 runs (28 atoms): from 10 s (36 k-points, 2 steps) to 19 s (36 k-points, 14 steps) on 16 vCPUs (AMD EPYC), summing to 42 s.", "r²SCAN+rVV10 single point with band energies, 2 runs (28 atoms, 36 k-points): 7 s (bands at 22 k-points) and 12 s (bands at 144 k-points) on 16 vCPUs.", "Together these used 20 vCPU-minutes."]}}